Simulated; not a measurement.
{"material": "amorphous Ca₀.₉Hf₀.₁O₁.₁ on 4H-SiC", "family": "amorphous insulators on GaN and silicon carbide", "design": {"channel": "4H-SiC", "host": "Ca", "guest": "Hf", "share": 0.1, "nitrogen": 0}, "what": "one periodic stack of amorphous Ca₀.₉Hf₀.₁O₁.₁ and 4H-SiC(0001), with two interfaces", "formula": "Ca44Hf5C120H24O66Si120", "method": "Quenched from the melt with the learned potential PET-MAD, and partly relaxed in r²SCAN with the channel's inner planes held. The barriers use this stack's line-up, HSE06 edges for the channel, and dielectric-dependent PBE0 edges for the vibrating glass. The channel is two mirrored halves, whose backs are capped with hydrogen and face each other across a gap.", "check_against_measurements": {"summary": "Barriers for holes were compared with 18 photoemission values from three groups, mostly of simple oxides on GaN. A change of insulator within one group's values was 0.63 eV off, against 1.03 eV for predicting no change, but among the metal oxides alone it was hardly better than predicting no change. Barriers for electrons failed the same check (1.6 eV off, no better than no change), and oxynitrides, the interface's own dipole and the other properties are unchecked.", "properties": {"barrier for holes": {"bar": "missed, with an error in a change of 0.63 eV, where 0.5 was allowed and predicting no change gives 1.03", "least_change_taken_as_resolved": "0.65 eV"}}, "failed": {"barrier for electrons": "an error in a change of 1.63 eV, against a bar of 0.50 and 1.60 for predicting no change"}}, "known_limit": "Against 12 measured cases on GaN and SiC, ten of this method's conduction edges were within about 0.8 eV, as often high as low. MgO's was about 3 eV too low, and that of an oxide of Al and Ti 1.5 eV too high. So a change in the barrier for electrons between insulators was no better than predicting none.", "caveats": ["By our own rule, a cell is partly crystallised if its cations' strongest Bragg peak is over half a perfect crystal's. Glassy ones have 0.15 to 0.4 of it, and some lie between.", "The hybrid's gaps of these glasses can miss those of real films by about 2 eV either way. Silica's is 9.9 eV against a measured 8.9 (Afanas'ev and Stesmans, 2000), and MgO's barriers on GaN are 2.3 eV for holes and 0.1 for electrons, against a measured 1.2 and 2.8 (Supardan and colleagues, 2019)."], "quench_ps": 13.8, "partly_crystallised": false, "strongest_bragg_peak_of_the_cations": 0.324, "barriers_ev": {"electrons": -1.839, "holes": 3.616}, "r2scan_gap_at_one_k_point_ev": 0.071, "largest_force_left_ev_angstrom": 0.508, "structure_from_learned_potential": {"lattice_angstrom": [[9.228, 5.328, 0.0], [-9.228, 5.328, 0.0], [0.0, 0.0, 53.2]], "sites_fractional": [["Si", 0.0045, 0.507, 0.5148], ["Si", 0.1634, 0.8431, 0.5155], ["Si", 0.9975, 0.9998, 0.5155], ["Si", 0.1577, 0.3233, 0.5154], ["Si", 0.329, 0.6684, 0.5152], ["Si", 0.343, 0.1734, 0.516], ["Si", 0.4919, 0.5061, 0.5156], ["Si", 0.6734, 0.839, 0.5162], ["Si", 0.4988, 0.9961, 0.5157], ["Si", 0.668, 0.336, 0.5156], ["Si", 0.8261, 0.6596, 0.5152], ["Si", 0.8318, 0.1803, 0.5154], ["C", 0.1666, 0.6749, 0.5033], ["C", 0.3356, 0.0035, 0.5035], ["C", 0.169, 0.1634, 0.5036], ["C", 0.3239, 0.4978, 0.5033], ["C", 0.5016, 0.8316, 0.5037], ["C", 0.5036, 0.3421, 0.5038], ["C", 0.6641, 0.6687, 0.5035], ["C", 0.8347, 0.0095, 0.504], ["C", 0.6619, 0.1674, 0.5033], ["C", 0.8342, 0.499, 0.503], ["C", 0.9923, 0.8313, 0.5032], ["C", 0.0002, 0.3381, 0.5029], ["Si", 0.1666, 0.6682, 0.468], ["Si", 0.3337, 0.0007, 0.4682], ["Si", 0.1673, 0.1658, 0.4682], ["Si", 0.3315, 0.4994, 0.4681], ["Si", 0.5005, 0.8328, 0.4682], ["Si", 0.5007, 0.335, 0.4683], ["Si", 0.666, 0.6671, 0.4681], ["Si", 0.8334, 0.0019, 0.4683], ["Si", 0.6656, 0.1666, 0.468], ["Si", 0.8334, 0.4996, 0.4678], ["Si", 0.9985, 0.8328, 0.468], ["Si", 0.0001, 0.3342, 0.4678], ["C", 0.1667, 0.5, 0.4561], ["C", 0.3333, 0.8333, 0.4561], ["C", 0.1667, 1.0, 0.4561], ["C", 0.3333, 0.3333, 0.4561], ["C", 0.5, 0.6667, 0.4561], ["C", 0.5, 0.1667, 0.4561], ["C", 0.6667, 0.5, 0.4561], ["C", 0.8333, 0.8333, 0.4561], ["C", 0.6667, 1.0, 0.4561], ["C", 0.8333, 0.3333, 0.4561], ["C", 0.0, 0.6667, 0.4561], ["C", 0.0, 0.1667, 0.4561], ["Si", 0.1667, 0.5, 0.4205], ["Si", 0.3333, 0.8333, 0.4205], ["Si", 0.1667, 1.0, 0.4205], ["Si", 0.3333, 0.3333, 0.4205], ["Si", 0.5, 0.6667, 0.4205], ["Si", 0.5, 0.1667, 0.4205], ["Si", 0.6667, 0.5, 0.4205], ["Si", 0.8333, 0.8333, 0.4205], ["Si", 0.6667, 1.0, 0.4205], ["Si", 0.8333, 0.3333, 0.4205], ["Si", 0.0, 0.6667, 0.4205], ["Si", 0.0, 0.1667, 0.4205], ["C", 0.1667, 0.6667, 0.4086], ["C", 0.3333, 0.0, 0.4086], ["C", 0.1667, 0.1667, 0.4086], ["C", 0.3333, 0.5, 0.4086], ["C", 0.5, 0.8333, 0.4086], ["C", 0.5, 0.3333, 0.4086], ["C", 0.6667, 0.6667, 0.4086], ["C", 0.8333, 0.0, 0.4086], ["C", 0.6667, 0.1667, 0.4086], ["C", 0.8333, 0.5, 0.4086], ["C", 0.0, 0.8333, 0.4086], ["C", 0.0, 0.3333, 0.4086], ["Si", 0.1667, 0.6667, 0.3731], ["Si", 0.3333, 0.0, 0.3731], ["Si", 0.1667, 0.1667, 0.3731], ["Si", 0.3333, 0.5, 0.3731], ["Si", 0.5, 0.8333, 0.3731], ["Si", 0.5, 0.3333, 0.3731], ["Si", 0.6667, 0.6667, 0.3731], ["Si", 0.8333, 0.0, 0.3731], ["Si", 0.6667, 0.1667, 0.3731], ["Si", 0.8333, 0.5, 0.3731], ["Si", 0.0, 0.8333, 0.3731], ["Si", 0.0, 0.3333, 0.3731], ["C", 1.0, 0.5, 0.3614], ["C", 0.1667, 0.8333, 0.3614], ["C", 0.0, 0.0, 0.3614], ["C", 0.1667, 0.3333, 0.3614], ["C", 0.3333, 0.6667, 0.3614], ["C", 0.3333, 0.1667, 0.3614], ["C", 0.5, 0.5, 0.3614], ["C", 0.6667, 0.8333, 0.3614], ["C", 0.5, 1.0, 0.3614], ["C", 0.6667, 0.3333, 0.3614], ["C", 0.8333, 0.6667, 0.3614], ["C", 0.8333, 0.1667, 0.3614], ["Si", 1.0, 0.5, 0.3258], ["Si", 0.1667, 0.8333, 0.3258], ["Si", 0.0, 0.0, 0.3258], ["Si", 0.1667, 0.3333, 0.3258], ["Si", 0.3333, 0.6667, 0.3258], ["Si", 0.3333, 0.1667, 0.3258], ["Si", 0.5, 0.5, 0.3258], ["Si", 0.6667, 0.8333, 0.3258], ["Si", 0.5, 1.0, 0.3258], ["Si", 0.6667, 0.3333, 0.3258], ["Si", 0.8333, 0.6667, 0.3258], ["Si", 0.8333, 0.1667, 0.3258], ["C", 0.1667, 0.6667, 0.314], ["C", 0.3333, 0.0, 0.314], ["C", 0.1667, 0.1667, 0.314], ["C", 0.3333, 0.5, 0.314], ["C", 0.5, 0.8333, 0.314], ["C", 0.5, 0.3333, 0.314], ["C", 0.6667, 0.6667, 0.314], ["C", 0.8333, 0.0, 0.314], ["C", 0.6667, 0.1667, 0.314], ["C", 0.8333, 0.5, 0.314], ["C", 0.0, 0.8333, 0.314], ["C", 0.0, 0.3333, 0.314], ["H", 0.1667, 0.6667, 0.2938], ["H", 0.3333, 0.0, 0.2938], ["H", 0.1667, 0.1667, 0.2938], ["H", 0.3333, 0.5, 0.2938], ["H", 0.5, 0.8333, 0.2938], ["H", 0.5, 0.3333, 0.2938], ["H", 0.6667, 0.6667, 0.2938], ["H", 0.8333, 0.0, 0.2938], ["H", 0.6667, 0.1667, 0.2938], ["H", 0.8333, 0.5, 0.2938], ["H", 0.0, 0.8333, 0.2938], ["H", 0.0, 0.3333, 0.2938], ["Si", 0.0019, 0.4998, 0.0], ["Si", 0.1673, 0.8337, 0.9988], ["Si", 0.0033, 0.0066, 0.0009], ["Si", 0.1672, 0.3323, 0.0001], ["Si", 0.3371, 0.6691, 0.9986], ["Si", 0.3326, 0.1626, 0.9989], ["Si", 0.5025, 0.5025, 0.9982], ["Si", 0.6737, 0.8415, 0.0003], ["Si", 0.4965, 0.9969, 0.0], ["Si", 0.6657, 0.329, 0.9978], ["Si", 0.8326, 0.6673, 0.9987], ["Si", 0.8377, 0.168, 0.0004], ["C", 0.1692, 0.6676, 0.0112], ["C", 0.3319, 0.9985, 0.0122], ["C", 0.1705, 0.1691, 0.0124], ["C", 0.335, 0.5012, 0.0109], ["C", 0.5012, 0.8329, 0.0119], ["C", 0.5013, 0.3337, 0.0104], ["C", 0.6677, 0.6682, 0.0112], ["C", 0.8377, 0.0044, 0.0131], ["C", 0.6674, 0.1654, 0.0112], ["C", 0.8325, 0.4992, 0.0108], ["C", 0.9998, 0.8344, 0.011], ["C", 0.0023, 0.3345, 0.0123], ["Si", 0.1676, 0.6672, 0.0468], ["Si", 0.3328, 0.9997, 0.0471], ["Si", 0.1677, 0.1672, 0.0474], ["Si", 0.3339, 0.5004, 0.0467], ["Si", 0.4997, 0.8329, 0.0471], ["Si", 0.5004, 0.3335, 0.0463], ["Si", 0.6667, 0.6665, 0.0468], ["Si", 0.834, 0.0008, 0.0478], ["Si", 0.6667, 0.1667, 0.0468], ["Si", 0.8326, 0.4997, 0.0466], ["Si", 0.9999, 0.8333, 0.0468], ["Si", 0.0004, 0.3335, 0.0474], ["C", 0.1667, 0.5, 0.0591], ["C", 0.3333, 0.8333, 0.0591], ["C", 0.1667, 1.0, 0.0591], ["C", 0.3333, 0.3333, 0.0591], ["C", 0.5, 0.6667, 0.0591], ["C", 0.5, 0.1667, 0.0591], ["C", 0.6667, 0.5, 0.0591], ["C", 0.8333, 0.8333, 0.0591], ["C", 0.6667, 1.0, 0.0591], ["C", 0.8333, 0.3333, 0.0591], ["C", 0.0, 0.6667, 0.0591], ["C", 0.0, 0.1667, 0.0591], ["Si", 0.1667, 0.5, 0.0947], ["Si", 0.3333, 0.8333, 0.0947], ["Si", 0.1667, 1.0, 0.0947], ["Si", 0.3333, 0.3333, 0.0947], ["Si", 0.5, 0.6667, 0.0947], ["Si", 0.5, 0.1667, 0.0947], ["Si", 0.6667, 0.5, 0.0947], ["Si", 0.8333, 0.8333, 0.0947], ["Si", 0.6667, 1.0, 0.0947], ["Si", 0.8333, 0.3333, 0.0947], ["Si", 0.0, 0.6667, 0.0947], ["Si", 0.0, 0.1667, 0.0947], ["C", 0.1667, 0.6667, 0.1065], ["C", 0.3333, 0.0, 0.1065], ["C", 0.1667, 0.1667, 0.1065], ["C", 0.3333, 0.5, 0.1065], ["C", 0.5, 0.8333, 0.1065], ["C", 0.5, 0.3333, 0.1065], ["C", 0.6667, 0.6667, 0.1065], ["C", 0.8333, 0.0, 0.1065], ["C", 0.6667, 0.1667, 0.1065], ["C", 0.8333, 0.5, 0.1065], ["C", 0.0, 0.8333, 0.1065], ["C", 0.0, 0.3333, 0.1065], ["Si", 0.1667, 0.6667, 0.142], ["Si", 0.3333, 0.0, 0.142], ["Si", 0.1667, 0.1667, 0.142], ["Si", 0.3333, 0.5, 0.142], ["Si", 0.5, 0.8333, 0.142], ["Si", 0.5, 0.3333, 0.142], ["Si", 0.6667, 0.6667, 0.142], ["Si", 0.8333, 0.0, 0.142], ["Si", 0.6667, 0.1667, 0.142], ["Si", 0.8333, 0.5, 0.142], ["Si", 0.0, 0.8333, 0.142], ["Si", 0.0, 0.3333, 0.142], ["C", 1.0, 0.5, 0.1537], ["C", 0.1667, 0.8333, 0.1537], ["C", 0.0, 0.0, 0.1537], ["C", 0.1667, 0.3333, 0.1537], ["C", 0.3333, 0.6667, 0.1537], ["C", 0.3333, 0.1667, 0.1537], ["C", 0.5, 0.5, 0.1537], ["C", 0.6667, 0.8333, 0.1537], ["C", 0.5, 1.0, 0.1537], ["C", 0.6667, 0.3333, 0.1537], ["C", 0.8333, 0.6667, 0.1537], ["C", 0.8333, 0.1667, 0.1537], ["Si", 1.0, 0.5, 0.1893], ["Si", 0.1667, 0.8333, 0.1893], ["Si", 0.0, 0.0, 0.1893], ["Si", 0.1667, 0.3333, 0.1893], ["Si", 0.3333, 0.6667, 0.1893], ["Si", 0.3333, 0.1667, 0.1893], ["Si", 0.5, 0.5, 0.1893], ["Si", 0.6667, 0.8333, 0.1893], ["Si", 0.5, 1.0, 0.1893], ["Si", 0.6667, 0.3333, 0.1893], ["Si", 0.8333, 0.6667, 0.1893], ["Si", 0.8333, 0.1667, 0.1893], ["C", 0.1667, 0.6667, 0.2012], ["C", 0.3333, 0.0, 0.2012], ["C", 0.1667, 0.1667, 0.2012], ["C", 0.3333, 0.5, 0.2012], ["C", 0.5, 0.8333, 0.2012], ["C", 0.5, 0.3333, 0.2012], ["C", 0.6667, 0.6667, 0.2012], ["C", 0.8333, 0.0, 0.2012], ["C", 0.6667, 0.1667, 0.2012], ["C", 0.8333, 0.5, 0.2012], ["C", 0.0, 0.8333, 0.2012], ["C", 0.0, 0.3333, 0.2012], ["H", 0.1667, 0.6667, 0.2213], ["H", 0.3333, 0.0, 0.2213], ["H", 0.1667, 0.1667, 0.2213], ["H", 0.3333, 0.5, 0.2213], ["H", 0.5, 0.8333, 0.2213], ["H", 0.5, 0.3333, 0.2213], ["H", 0.6667, 0.6667, 0.2213], ["H", 0.8333, 0.0, 0.2213], ["H", 0.6667, 0.1667, 0.2213], ["H", 0.8333, 0.5, 0.2213], ["H", 0.0, 0.8333, 0.2213], ["H", 0.0, 0.3333, 0.2213], ["O", 0.8319, 0.2174, 0.5456], ["O", 0.1571, 0.1182, 0.6452], ["O", 0.6366, 0.9828, 0.6002], ["O", 0.013, 0.5174, 0.546], ["O", 0.669, 0.3188, 0.967], ["O", 0.1404, 0.0666, 0.8129], ["Ca", 0.1791, 0.7314, 0.5717], ["Ca", 0.9996, 0.8575, 0.9472], ["O", 0.2677, 0.3262, 0.6011], ["Ca", 0.8728, 0.0852, 0.5693], ["O", 0.6852, 0.3343, 0.5959], ["O", 0.8325, 0.6658, 0.9677], ["Ca", 0.7677, 0.9864, 0.897], ["O", 0.2543, 0.1773, 0.698], ["O", 0.0038, 0.4941, 0.9695], ["O", 0.9449, 0.162, 0.7015], ["O", 0.5426, 0.1874, 0.7068], ["Ca", 0.3439, 0.3194, 0.9459], ["O", 0.5177, 0.746, 0.6492], ["Ca", 0.5464, 0.1888, 0.7477], ["Ca", 0.1422, 0.8713, 0.7956], ["O", 0.9477, 0.1134, 0.8641], ["O", 0.4702, 0.5151, 0.5459], ["Ca", 0.6604, 0.1097, 0.9452], ["Ca", 0.8675, 0.5021, 0.7625], ["Ca", 0.7248, 0.0456, 0.718], ["O", 0.4827, 0.9876, 0.97], ["Ca", 0.0893, 0.5417, 0.6226], ["O", 0.6978, 0.8503, 0.547], ["O", 0.0052, 0.7413, 0.7614], ["Ca", 0.1655, 0.2984, 0.719], ["O", 0.1602, 0.3249, 0.9691], ["O", 0.5671, 0.4617, 0.6572], ["Ca", 0.6411, 0.3092, 0.671], ["O", 0.0092, 0.4666, 0.8605], ["Hf", 0.034, 0.4872, 0.8241], ["O", 0.8701, 0.4179, 0.8009], ["O", 0.8883, 0.127, 0.6414], ["O", 0.9873, 0.992, 0.5461], ["Ca", 0.7511, 0.8841, 0.626], ["Ca", 0.3152, 0.6655, 0.6733], ["Ca", 0.8538, 0.7951, 0.571], ["O", 0.9567, 0.3089, 0.5957], ["Ca", 0.5134, 0.8076, 0.5699], ["O", 0.8733, 0.4442, 0.6545], ["Ca", 0.1177, 0.6854, 0.8756], ["O", 0.9299, 0.9817, 0.922], ["Ca", 0.3243, 0.3276, 0.6646], ["O", 0.0732, 0.3231, 0.8143], ["O", 0.6932, 0.8661, 0.9706], ["O", 0.501, 0.51, 0.9672], ["O", 0.1409, 0.6991, 0.8238], ["O", 0.6863, 0.4834, 0.7394], ["Ca", 0.5539, 0.7203, 0.9453], ["Ca", 0.4717, 0.377, 0.7189], ["O", 0.5538, 0.8936, 0.9196], ["O", 0.1582, 0.3122, 0.9214], ["Ca", 0.5996, 0.4653, 0.5692], ["Ca", 0.27, 0.22, 0.7806], ["O", 0.3329, 0.8036, 0.7091], ["Ca", 0.8216, 0.7337, 0.7345], ["O", 0.803, 0.6291, 0.5453], ["Ca", 0.4165, 0.8869, 0.6245], ["O", 0.8523, 0.172, 0.9696], ["O", 0.8595, 0.2016, 0.9184], ["O", 0.8713, 0.778, 0.6506], ["O", 0.0085, 0.0261, 0.9704], ["Ca", 0.2597, 0.4663, 0.5684], ["Hf", 0.0824, 0.2088, 0.6209], ["Ca", 0.3734, 0.0091, 0.6837], ["O", 0.3728, 0.1889, 0.5465], ["Ca", 0.6337, 0.6791, 0.6759], ["O", 0.3114, 0.0501, 0.7648], ["O", 0.1564, 0.8676, 0.5454], ["O", 0.1698, 0.4055, 0.6464], ["Ca", 0.9824, 0.681, 0.6733], ["O", 0.6784, 0.3381, 0.5467], ["O", 0.3683, 0.5103, 0.6968], ["Ca", 0.1845, 0.0787, 0.5699], ["O", 0.6613, 0.7972, 0.7165], ["O", 0.9881, 0.0136, 0.6004], ["O", 0.3181, 0.6697, 0.5458], ["O", 0.324, 0.1526, 0.9687], ["O", 0.1931, 0.7667, 0.6509], ["Ca", 0.0262, 0.3094, 0.8877], ["O", 0.0014, 0.824, 0.7054], ["Ca", 0.43, 0.6708, 0.7282], ["Ca", 0.9608, 0.3001, 0.6691], ["Hf", 0.9878, 0.1578, 0.9433], ["O", 0.7389, 0.1734, 0.7522], ["O", 0.5326, 0.0962, 0.6512], ["Hf", 0.0044, 0.1218, 0.8285], ["O", 0.9561, 0.5879, 0.5943], ["Ca", 0.1626, 0.5063, 0.9432], ["O", 0.3103, 0.6561, 0.6004], ["O", 0.6589, 0.6542, 0.6002], ["Hf", 0.8628, 0.3946, 0.5719], ["O", 0.3427, 0.6723, 0.9672], ["O", 0.2844, 0.9578, 0.5968], ["Ca", 0.4318, 0.5583, 0.6203], ["O", 0.8326, 0.0225, 0.8097], ["O", 0.1266, 0.656, 0.9153], ["O", 0.163, 0.8299, 0.9684], ["O", 0.1312, 0.2883, 0.5453], ["Ca", 0.1127, 0.9113, 0.6258], ["Ca", 0.7299, 0.1866, 0.6226], ["Ca", 0.3303, 0.8444, 0.9414], ["O", 0.5017, 0.981, 0.546], ["Ca", 0.5007, 0.1253, 0.5734], ["O", 0.3247, 0.3809, 0.7494], ["Ca", 0.0181, 0.0121, 0.6817], ["Ca", 0.8417, 0.4948, 0.947], ["Ca", 0.1829, 0.8773, 0.7337], ["Ca", 0.8221, 0.1914, 0.7898], ["Ca", 0.7599, 0.5461, 0.6242]]}, "structure_after_r2scan": {"lattice_angstrom": [[9.228, 5.328, 0.0], [-9.228, 5.328, 0.0], [0.0, 0.0, 53.2]], "sites_fractional": [["Si", 0.0033, 0.5042, 0.5146], ["Si", 0.1646, 0.8388, 0.515], ["Si", 0.9992, 0.998, 0.5147], ["Si", 0.1593, 0.3256, 0.5148], ["Si", 0.3307, 0.667, 0.5152], ["Si", 0.3408, 0.1714, 0.516], ["Si", 0.4951, 0.5035, 0.5153], ["Si", 0.6712, 0.8361, 0.5157], ["Si", 0.4983, 0.9966, 0.5154], ["Si", 0.6689, 0.3347, 0.5152], ["Si", 0.8291, 0.6612, 0.5153], ["Si", 0.8303, 0.1751, 0.5155], ["C", 0.1671, 0.6714, 0.5035], ["C", 0.3347, 0.0022, 0.5035], ["C", 0.1688, 0.1643, 0.5037], ["C", 0.3268, 0.4976, 0.5036], ["C", 0.5011, 0.8317, 0.5038], ["C", 0.5035, 0.3389, 0.504], ["C", 0.6655, 0.6674, 0.5035], ["C", 0.8348, 0.0067, 0.5042], ["C", 0.6628, 0.1663, 0.5034], ["C", 0.8344, 0.499, 0.5032], ["C", 0.9949, 0.8305, 0.5031], ["C", 0.9987, 0.3354, 0.5031], ["Si", 0.1667, 0.6675, 0.4679], ["Si", 0.3336, 0.0005, 0.468], ["Si", 0.1675, 0.1659, 0.468], ["Si", 0.3319, 0.4994, 0.468], ["Si", 0.5002, 0.8327, 0.4681], ["Si", 0.5008, 0.3343, 0.4681], ["Si", 0.6664, 0.6668, 0.468], ["Si", 0.8335, 0.0015, 0.4682], ["Si", 0.6659, 0.1665, 0.4679], ["Si", 0.8335, 0.4997, 0.4678], ["Si", 0.9988, 0.8325, 0.4678], ["Si", 0.9996, 0.3336, 0.4677], ["C", 0.1667, 0.5, 0.4561], ["C", 0.3333, 0.8333, 0.4561], ["C", 0.1667, 1.0, 0.4561], ["C", 0.3333, 0.3333, 0.4561], ["C", 0.5, 0.6667, 0.4561], ["C", 0.5, 0.1667, 0.4561], ["C", 0.6667, 0.5, 0.4561], ["C", 0.8333, 0.8333, 0.4561], ["C", 0.6667, 1.0, 0.4561], ["C", 0.8333, 0.3333, 0.4561], ["C", 0.0, 0.6667, 0.4561], ["C", 0.0, 0.1667, 0.4561], ["Si", 0.1667, 0.5, 0.4205], ["Si", 0.3333, 0.8333, 0.4205], ["Si", 0.1667, 1.0, 0.4205], ["Si", 0.3333, 0.3333, 0.4205], ["Si", 0.5, 0.6667, 0.4205], ["Si", 0.5, 0.1667, 0.4205], ["Si", 0.6667, 0.5, 0.4205], ["Si", 0.8333, 0.8333, 0.4205], ["Si", 0.6667, 1.0, 0.4205], ["Si", 0.8333, 0.3333, 0.4205], ["Si", 0.0, 0.6667, 0.4205], ["Si", 0.0, 0.1667, 0.4205], ["C", 0.1667, 0.6667, 0.4086], ["C", 0.3333, 0.0, 0.4086], ["C", 0.1667, 0.1667, 0.4086], ["C", 0.3333, 0.5, 0.4086], ["C", 0.5, 0.8333, 0.4086], ["C", 0.5, 0.3333, 0.4086], ["C", 0.6667, 0.6667, 0.4086], ["C", 0.8333, 0.0, 0.4086], ["C", 0.6667, 0.1667, 0.4086], ["C", 0.8333, 0.5, 0.4086], ["C", 0.0, 0.8333, 0.4086], ["C", 0.0, 0.3333, 0.4086], ["Si", 0.1667, 0.6667, 0.3731], ["Si", 0.3333, 0.0, 0.3731], ["Si", 0.1667, 0.1667, 0.3731], ["Si", 0.3333, 0.5, 0.3731], ["Si", 0.5, 0.8333, 0.3731], ["Si", 0.5, 0.3333, 0.3731], ["Si", 0.6667, 0.6667, 0.3731], ["Si", 0.8333, 0.0, 0.3731], ["Si", 0.6667, 0.1667, 0.3731], ["Si", 0.8333, 0.5, 0.3731], ["Si", 0.0, 0.8333, 0.3731], ["Si", 0.0, 0.3333, 0.3731], ["C", 1.0, 0.5, 0.3614], ["C", 0.1667, 0.8333, 0.3614], ["C", 0.0, 0.0, 0.3614], ["C", 0.1667, 0.3333, 0.3614], ["C", 0.3333, 0.6667, 0.3614], ["C", 0.3333, 0.1667, 0.3614], ["C", 0.5, 0.5, 0.3614], ["C", 0.6667, 0.8333, 0.3614], ["C", 0.5, 1.0, 0.3614], ["C", 0.6667, 0.3333, 0.3614], ["C", 0.8333, 0.6667, 0.3614], ["C", 0.8333, 0.1667, 0.3614], ["Si", 1.0, 0.5, 0.3258], ["Si", 0.1667, 0.8333, 0.3258], ["Si", 0.0, 0.0, 0.3258], ["Si", 0.1667, 0.3333, 0.3258], ["Si", 0.3333, 0.6667, 0.3258], ["Si", 0.3333, 0.1667, 0.3258], ["Si", 0.5, 0.5, 0.3258], ["Si", 0.6667, 0.8333, 0.3258], ["Si", 0.5, 1.0, 0.3258], ["Si", 0.6667, 0.3333, 0.3258], ["Si", 0.8333, 0.6667, 0.3258], ["Si", 0.8333, 0.1667, 0.3258], ["C", 0.1667, 0.6667, 0.314], ["C", 0.3333, 0.0, 0.314], ["C", 0.1667, 0.1667, 0.314], ["C", 0.3333, 0.5, 0.314], ["C", 0.5, 0.8333, 0.314], ["C", 0.5, 0.3333, 0.314], ["C", 0.6667, 0.6667, 0.314], ["C", 0.8333, 0.0, 0.314], ["C", 0.6667, 0.1667, 0.314], ["C", 0.8333, 0.5, 0.314], ["C", 0.0, 0.8333, 0.314], ["C", 0.0, 0.3333, 0.314], ["H", 0.1667, 0.6667, 0.2938], ["H", 0.3333, 0.0, 0.2938], ["H", 0.1667, 0.1667, 0.2938], ["H", 0.3333, 0.5, 0.2938], ["H", 0.5, 0.8333, 0.2938], ["H", 0.5, 0.3333, 0.2938], ["H", 0.6667, 0.6667, 0.2938], ["H", 0.8333, 0.0, 0.2938], ["H", 0.6667, 0.1667, 0.2938], ["H", 0.8333, 0.5, 0.2938], ["H", 0.0, 0.8333, 0.2938], ["H", 0.0, 0.3333, 0.2938], ["Si", 0.0015, 0.499, 0.0001], ["Si", 0.1669, 0.8322, 0.9993], ["Si", 0.0023, 0.0045, 0.0014], ["Si", 0.1662, 0.3308, 0.0004], ["Si", 0.3354, 0.667, 0.999], ["Si", 0.3315, 0.1606, 0.999], ["Si", 0.5019, 0.5012, 0.9985], ["Si", 0.6727, 0.8414, 0.0003], ["Si", 0.4956, 0.9955, 0.0002], ["Si", 0.6641, 0.3269, 0.998], ["Si", 0.8316, 0.6667, 0.9989], ["Si", 0.8377, 0.1674, 0.0008], ["C", 0.1681, 0.6661, 0.0113], ["C", 0.3314, 0.9972, 0.0122], ["C", 0.1694, 0.1675, 0.0124], ["C", 0.334, 0.4994, 0.0109], ["C", 0.5001, 0.8314, 0.0119], ["C", 0.5001, 0.332, 0.0103], ["C", 0.6669, 0.668, 0.011], ["C", 0.8367, 0.003, 0.0131], ["C", 0.6666, 0.1638, 0.0111], ["C", 0.8315, 0.498, 0.0105], ["C", 0.9992, 0.833, 0.0111], ["C", 0.0017, 0.3339, 0.0123], ["Si", 0.1676, 0.667, 0.0469], ["Si", 0.3329, 0.9996, 0.0472], ["Si", 0.1677, 0.1672, 0.0474], ["Si", 0.3337, 0.5002, 0.0468], ["Si", 0.4997, 0.8327, 0.0471], ["Si", 0.5003, 0.3333, 0.0464], ["Si", 0.6667, 0.6668, 0.0468], ["Si", 0.8339, 0.0007, 0.0478], ["Si", 0.6667, 0.1664, 0.0469], ["Si", 0.8326, 0.4996, 0.0466], ["Si", 0.9999, 0.8332, 0.0469], ["Si", 0.0005, 0.3335, 0.0475], ["C", 0.1667, 0.5, 0.0591], ["C", 0.3333, 0.8333, 0.0591], ["C", 0.1667, 1.0, 0.0591], ["C", 0.3333, 0.3333, 0.0591], ["C", 0.5, 0.6667, 0.0591], ["C", 0.5, 0.1667, 0.0591], ["C", 0.6667, 0.5, 0.0591], ["C", 0.8333, 0.8333, 0.0591], ["C", 0.6667, 1.0, 0.0591], ["C", 0.8333, 0.3333, 0.0591], ["C", 0.0, 0.6667, 0.0591], ["C", 0.0, 0.1667, 0.0591], ["Si", 0.1667, 0.5, 0.0947], ["Si", 0.3333, 0.8333, 0.0947], ["Si", 0.1667, 1.0, 0.0947], ["Si", 0.3333, 0.3333, 0.0947], ["Si", 0.5, 0.6667, 0.0947], ["Si", 0.5, 0.1667, 0.0947], ["Si", 0.6667, 0.5, 0.0947], ["Si", 0.8333, 0.8333, 0.0947], ["Si", 0.6667, 1.0, 0.0947], ["Si", 0.8333, 0.3333, 0.0947], ["Si", 0.0, 0.6667, 0.0947], ["Si", 0.0, 0.1667, 0.0947], ["C", 0.1667, 0.6667, 0.1065], ["C", 0.3333, 0.0, 0.1065], ["C", 0.1667, 0.1667, 0.1065], ["C", 0.3333, 0.5, 0.1065], ["C", 0.5, 0.8333, 0.1065], ["C", 0.5, 0.3333, 0.1065], ["C", 0.6667, 0.6667, 0.1065], ["C", 0.8333, 0.0, 0.1065], ["C", 0.6667, 0.1667, 0.1065], ["C", 0.8333, 0.5, 0.1065], ["C", 0.0, 0.8333, 0.1065], ["C", 0.0, 0.3333, 0.1065], ["Si", 0.1667, 0.6667, 0.142], ["Si", 0.3333, 0.0, 0.142], ["Si", 0.1667, 0.1667, 0.142], ["Si", 0.3333, 0.5, 0.142], ["Si", 0.5, 0.8333, 0.142], ["Si", 0.5, 0.3333, 0.142], ["Si", 0.6667, 0.6667, 0.142], ["Si", 0.8333, 0.0, 0.142], ["Si", 0.6667, 0.1667, 0.142], ["Si", 0.8333, 0.5, 0.142], ["Si", 0.0, 0.8333, 0.142], ["Si", 0.0, 0.3333, 0.142], ["C", 1.0, 0.5, 0.1537], ["C", 0.1667, 0.8333, 0.1537], ["C", 0.0, 0.0, 0.1537], ["C", 0.1667, 0.3333, 0.1537], ["C", 0.3333, 0.6667, 0.1537], ["C", 0.3333, 0.1667, 0.1537], ["C", 0.5, 0.5, 0.1537], ["C", 0.6667, 0.8333, 0.1537], ["C", 0.5, 1.0, 0.1537], ["C", 0.6667, 0.3333, 0.1537], ["C", 0.8333, 0.6667, 0.1537], ["C", 0.8333, 0.1667, 0.1537], ["Si", 1.0, 0.5, 0.1893], ["Si", 0.1667, 0.8333, 0.1893], ["Si", 0.0, 0.0, 0.1893], ["Si", 0.1667, 0.3333, 0.1893], ["Si", 0.3333, 0.6667, 0.1893], ["Si", 0.3333, 0.1667, 0.1893], ["Si", 0.5, 0.5, 0.1893], ["Si", 0.6667, 0.8333, 0.1893], ["Si", 0.5, 1.0, 0.1893], ["Si", 0.6667, 0.3333, 0.1893], ["Si", 0.8333, 0.6667, 0.1893], ["Si", 0.8333, 0.1667, 0.1893], ["C", 0.1667, 0.6667, 0.2012], ["C", 0.3333, 0.0, 0.2012], ["C", 0.1667, 0.1667, 0.2012], ["C", 0.3333, 0.5, 0.2012], ["C", 0.5, 0.8333, 0.2012], ["C", 0.5, 0.3333, 0.2012], ["C", 0.6667, 0.6667, 0.2012], ["C", 0.8333, 0.0, 0.2012], ["C", 0.6667, 0.1667, 0.2012], ["C", 0.8333, 0.5, 0.2012], ["C", 0.0, 0.8333, 0.2012], ["C", 0.0, 0.3333, 0.2012], ["H", 0.1667, 0.6667, 0.2213], ["H", 0.3333, 0.0, 0.2213], ["H", 0.1667, 0.1667, 0.2213], ["H", 0.3333, 0.5, 0.2213], ["H", 0.5, 0.8333, 0.2213], ["H", 0.5, 0.3333, 0.2213], ["H", 0.6667, 0.6667, 0.2213], ["H", 0.8333, 0.0, 0.2213], ["H", 0.6667, 0.1667, 0.2213], ["H", 0.8333, 0.5, 0.2213], ["H", 0.0, 0.8333, 0.2213], ["H", 0.0, 0.3333, 0.2213], ["O", 0.8286, 0.205, 0.5467], ["O", 0.1641, 0.1051, 0.6471], ["O", 0.6325, 0.9616, 0.6045], ["O", 0.0083, 0.5099, 0.5461], ["O", 0.6657, 0.3135, 0.9669], ["O", 0.1215, 0.0091, 0.8138], ["Ca", 0.1744, 0.7107, 0.5712], ["Ca", 0.0019, 0.8554, 0.9478], ["O", 0.2704, 0.3244, 0.6031], ["Ca", 0.9509, 0.1356, 0.5675], ["O", 0.691, 0.328, 0.5968], ["O", 0.8304, 0.666, 0.9677], ["Ca", 0.7604, 0.9682, 0.8984], ["O", 0.2609, 0.1234, 0.6991], ["O", 0.0026, 0.4932, 0.9695], ["O", 0.9586, 0.1408, 0.7058], ["O", 0.5851, 0.1271, 0.7081], ["Ca", 0.3435, 0.3172, 0.9471], ["O", 0.5214, 0.7171, 0.6525], ["Ca", 0.5234, 0.1886, 0.7446], ["Ca", 0.1428, 0.8191, 0.7965], ["O", 0.928, 0.0717, 0.8613], ["O", 0.4808, 0.5087, 0.5459], ["Ca", 0.6623, 0.1041, 0.9464], ["Ca", 0.8623, 0.4474, 0.7649], ["Ca", 0.7426, 0.072, 0.7248], ["O", 0.482, 0.9847, 0.97], ["Ca", 0.0969, 0.5225, 0.6225], ["O", 0.689, 0.8429, 0.5465], ["O", 0.0086, 0.6965, 0.7626], ["Ca", 0.1829, 0.2436, 0.7247], ["O", 0.1588, 0.3214, 0.9692], ["O", 0.5678, 0.4416, 0.6771], ["Ca", 0.6536, 0.2886, 0.676], ["O", 0.0285, 0.4409, 0.8623], ["Hf", 0.0518, 0.4482, 0.826], ["O", 0.8746, 0.3765, 0.806], ["O", 0.8971, 0.1177, 0.6437], ["O", 0.9951, 0.9886, 0.5457], ["Ca", 0.7558, 0.8746, 0.6264], ["Ca", 0.308, 0.6284, 0.6732], ["Ca", 0.8361, 0.8055, 0.57], ["O", 0.9629, 0.3022, 0.5972], ["Ca", 0.5161, 0.8258, 0.5694], ["O", 0.8805, 0.4256, 0.6573], ["Ca", 0.1496, 0.6631, 0.8764], ["O", 0.936, 0.9794, 0.9217], ["Ca", 0.3268, 0.3029, 0.6699], ["O", 0.1179, 0.3027, 0.8194], ["O", 0.69, 0.8689, 0.9704], ["O", 0.5005, 0.5074, 0.9674], ["O", 0.1636, 0.6588, 0.8236], ["O", 0.7021, 0.4593, 0.7401], ["Ca", 0.5485, 0.7134, 0.9468], ["Ca", 0.5142, 0.4451, 0.7201], ["O", 0.5478, 0.8797, 0.9187], ["O", 0.16, 0.3047, 0.9213], ["Ca", 0.6213, 0.4762, 0.5689], ["Ca", 0.2826, 0.1686, 0.7856], ["O", 0.3062, 0.7715, 0.7082], ["Ca", 0.8276, 0.7035, 0.7387], ["O", 0.8136, 0.6396, 0.546], ["Ca", 0.4157, 0.8768, 0.6251], ["O", 0.8546, 0.1726, 0.9698], ["O", 0.8562, 0.1859, 0.9179], ["O", 0.8852, 0.7641, 0.652], ["O", 0.0058, 0.0215, 0.9706], ["Ca", 0.287, 0.4679, 0.568], ["Hf", 0.0918, 0.1973, 0.6231], ["Ca", 0.385, 0.9863, 0.6844], ["O", 0.3638, 0.1822, 0.5469], ["Ca", 0.6698, 0.683, 0.6775], ["O", 0.3137, 0.997, 0.7684], ["O", 0.1598, 0.8531, 0.5453], ["O", 0.1816, 0.3955, 0.6492], ["Ca", 0.9925, 0.6611, 0.6751], ["O", 0.6818, 0.3368, 0.5469], ["O", 0.3127, 0.4649, 0.7048], ["Ca", 0.1841, 0.0336, 0.5694], ["O", 0.6355, 0.7268, 0.7197], ["O", 0.9975, 0.0075, 0.6016], ["O", 0.3237, 0.6661, 0.5462], ["O", 0.3209, 0.1477, 0.9688], ["O", 0.1977, 0.7477, 0.6515], ["Ca", 0.0262, 0.2674, 0.8874], ["O", 0.9876, 0.7956, 0.7075], ["Ca", 0.4077, 0.6683, 0.7284], ["Ca", 0.9754, 0.2846, 0.6729], ["Hf", 0.9882, 0.1526, 0.9444], ["O", 0.7272, 0.1903, 0.7586], ["O", 0.5339, 0.0927, 0.6513], ["Hf", 0.9989, 0.0885, 0.8268], ["O", 0.9631, 0.5731, 0.5957], ["Ca", 0.1597, 0.5008, 0.9436], ["O", 0.3162, 0.6475, 0.6011], ["O", 0.6693, 0.6434, 0.6029], ["Hf", 0.8635, 0.3808, 0.5715], ["O", 0.3393, 0.6676, 0.9674], ["O", 0.2862, 0.9403, 0.5975], ["Ca", 0.4352, 0.553, 0.6204], ["O", 0.8362, 0.0197, 0.8049], ["O", 0.1375, 0.6585, 0.9154], ["O", 0.1615, 0.8263, 0.9687], ["O", 0.1355, 0.3001, 0.5452], ["Ca", 0.1171, 0.897, 0.6268], ["Ca", 0.7354, 0.1759, 0.6238], ["Ca", 0.3269, 0.8392, 0.9427], ["O", 0.5006, 0.9879, 0.546], ["Ca", 0.5041, 0.1349, 0.5727], ["O", 0.3635, 0.2971, 0.7513], ["Ca", 0.0237, 0.988, 0.6832], ["Ca", 0.8369, 0.4923, 0.9481], ["Ca", 0.1779, 0.8462, 0.7343], ["Ca", 0.7335, 0.141, 0.7974], ["Ca", 0.7859, 0.5382, 0.6226]]}, "definitions": "The barrier for holes is the channel's valence edge less the insulator's, and that for electrons is the insulator's conduction edge less the channel's. By our own rule, the glass's valence edge passes over one filled level for every 20 anions, which in oxides usually puts it 0.2 to 0.7 eV under the highest, and with nitrogen can put it further. Its conduction edge passes over up to as many empty levels that are spread over fewer than ten atoms.", "run_times": ["r²SCAN and HSE06 on the channel's crystal (8 atoms): 8 s on 16 vCPUs (Intel Xeon).", "melt, quench and vibrations of the glass with PET-MAD, 6 runs (109 atoms): 2,020 to 2,781 s each on 4 vCPUs (AMD EPYC).", "r²SCAN relaxation of the glass in the DFT code, 6 runs (109 atoms): 121 to 894 s each on 16 vCPUs (AMD EPYC).", "levels of the glass in the DFT code, once with HSE06 and twice with dielectric-dependent PBE0, 6 runs (109 atoms): 330 to 530 s each on 16 vCPUs (AMD EPYC).", "melt and quench of the insulator on the channel with PET-MAD, 10 runs (283 atoms): 723 to 1,580 s each on 16 vCPUs (AMD EPYC, Intel Xeon).", "r²SCAN relaxation of the stack in the DFT code, 10 runs (379 atoms): 249 to 815 s each on 16 vCPUs (AMD EPYC, Intel Xeon)."]}